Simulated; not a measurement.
{"formula": "Nb3VTe8", "space_group": "P-6m2", "property": "magnetic ground state among collinear orders", "method": {"name": "r²SCAN+rVV10", "program": "dft", "known_error": "On metals of V to Ni other than oxides and halides in our tests, it told rightly whether a magnet has a net moment or is an antiferromagnet in 82 of 96, made strong magnets' net moments 14% too large on average, and gave moments to 13 of 22 that have no magnetic order. Its competing phases and elements may have used any of our builds. Put on one zero, their energies agreed within 0.13 meV per atom in nine of ten, but about one magnetic run in fifty ended in another state."}, "notes": ["The moments are spins alone, and a site's is that within a sphere whose radius is about 0.4 of its atom's shortest bond.", "A label such as Nb1 counts that element's sites, in the structure's order.", "The values with spin–orbit coupling rest on a further run, with no atom moved and the spins started along c. All the others leave it out.", "Moments that are too large can reverse the polarisation's sign, as they do in iron.", "In our tests, without rVV10, r²SCAN made most magnetic metals' net moments too large, a few by over half. A weak moment can be several times too large, and even a large one may not be real."], "caution": "Some of these results are doubtful; see the notes after them.", "values": {"magnetic_order": "ferromagnetic", "kind_of_order_is_decided_in_this_method": false, "net_moment_μB_per_formula_unit": 3.67, "magnetisation_T": 0.13, "site_moments_μB": {"Nb1": 0.61, "Nb2": 0.58, "V": 1.39, "Te1": -0.13}, "spin_polarisation_at_fermi_level_percent": -16, "with_spin_orbit": {"sizes_of_spin_moments_μB": {"Nb": 0.52, "V": 1.39}, "net_spin_moment_μB_per_formula_unit": 3.35}, "without_it_on_the_same_k_points": {"sizes_of_spin_moments_μB": {"Nb": 0.56, "V": 1.37}, "net_spin_moment_μB_per_formula_unit": 3.5}, "list_of_orders": [{"order": "parallel spins", "energy_meV_per_magnetic_atom": 0}, {"order": "spins opposed in none of the Nb2–V pairs at 6.73 Å and half of the Nb1–Nb2 pairs at 7.28 Å", "energy_meV_per_magnetic_atom": 0.7}, {"order": "Nb opposed to V (spins opposed in all of the Nb2–V pairs at 6.73 Å and none of the Nb1–Nb2 pairs at 7.28 Å)", "energy_meV_per_magnetic_atom": 0.9}]}, "structure": {"cell": {"a": 3.699, "c": 27.41}, "sites": [["Nb", "1a", 0, 0, 0], ["Nb", "2h", "1/3", "2/3", 0.2543], ["V", "1d", "1/3", "2/3", 0.5], ["Te", "2g", 0, 0, 0.4384], ["Te", "2h", "1/3", "2/3", 0.0665], ["Te", "2i", "2/3", "1/3", 0.1875], ["Te", "2i", "2/3", "1/3", 0.3204]], "relaxed_in": "r²SCAN+rVV10", "starting_structure": "a calculated one, made by putting other elements into a structure from the Materials Project or the Crystallography Open Database and relaxing it with the learned potential PET-OMat"}, "ground_state": {"method": "r²SCAN+rVV10", "program": "dft", "energy_above_hull_meV_per_atom": 38}, "notes_on_the_results": {"notes": ["By their coarse meshes of k-points, the list's energies can be several meV off.", "The polarisation is averaged over about 0.1 eV, and is negative since it favours the minority spin.", "The magnetic order is undecided, since the lowest states are too close to rank with confidence. One of them has opposed spins and no net moment, and the values are for another.", "This is the lowest state found from 11 collinear starts. The list's distances and energies, per Nb or V atom, are from rougher runs with fewer k-points, on the structure relaxed from parallel spins. With the two compared states relaxed and with the full k-points, the best other state lies within 0.1 meV per Nb or V atom of it. The list leaves out further states, from +1.0 up."]}}